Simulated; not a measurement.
{"formula": "HgCd2S3", "space_group": "Cmc2_1", "property": "point defect", "of": {"defect": "interstitial S"}, "method": {"name": "HSE06 supercell at one k-point, with the atoms held where r²SCAN+rVV10 left them after a search in PBEsol, and corrected for its size", "program": "VASP 6.6.1, with our DFT code for the band gap and the permittivities, and pydefect 0.10.1 for the correction"}, "notes": ["Charges from +2 to −2 were calculated, in a supercell of 48 atoms whose images lie 9.9 Å apart. There, at one mean-value k-point, away from Γ, VASP relaxed 16 defect structures with PBEsol, and then, with r²SCAN+rVV10, the best at each charge that the defect held. A relaxation stops, often at its first step in the second functional, once it is predicted to gain under 4 meV more in the first or 8 meV in the second, and that gain is counted. One that runs out of steps may have up to 50 meV left. The size correction (after Kumagai and Oba) uses a static permittivity of 11.0 to 12.2 by axis.", "Only its likeliest places were calculated, so a lower one may have been missed. Only the nearest neighbours are listed, so longer bonds may be left out.", "The remaining notes are on the crystal's structure and ground state.", "Without spin–orbit coupling, a narrow gap in r²SCAN+rVV10 of a compound of Sb, Te, Hg or Tl can be too wide as well as too narrow."], "values": {"host_band_gap_eV": 1.61, "stable_charges": [2, 0], "further_charges_may_be_stable": true, "transition_levels": [{"charges": "+2/0", "above_valence_band_eV": 0.58, "below_conduction_band_eV": 1.03}]}, "structure": {"cell": {"a": 12.447, "b": 7.189, "c": 6.767}, "sites": [["Hg", "4a", 0, 0.1678, 0], ["Cd", "8b", 0.1669, 0.3331, 0.4997], ["S", "4a", 0, 0.1683, 0.6216], ["S", "8b", 0.1679, 0.3351, 0.125]], "relaxed_in": "r²SCAN+rVV10", "starting_structure": "a calculated one from the Alexandria database"}, "ground_state": {"method": "r²SCAN+rVV10", "program": "our DFT code", "energy_above_hull_meV_per_atom": 17, "magnetic_order": "none"}, "notes_on_the_results": {"notes": ["VASP then ran HSE06 on three of the defect's structures and on the perfect cell, with the atoms held. Those are the states that were stable in r²SCAN or might become so, and the hybrid hasn't tested any other charge. The valence-band top is the perfect cell's highest level, moved by r²SCAN's step from its k-point to the true top, and the gap of 1.6 eV is HSE06's by our DFT code. These values leave out spin–orbit coupling, which narrows the ground state's gap by 0.02 eV.", "As the Fermi level rises through the gap, the defect's charge goes from +2 to 0. (+2/0) lies 0.58 eV above the valence-band top and 1.03 eV below the conduction-band bottom. It takes more than one electron at once, but there the charge +1 lies 0.03 eV higher, so near that a negative U isn't shown. No negative state was found to be stable in the gap.", "Counting from the valence-band top, the study from r²SCAN+rVV10's energies, in the same gap, has (+2/+1) at 0.40 eV; (+1/0) at 0.57 eV.", "At a charge of 0, it has 1 S at 2.06 Å and 1 Hg at 2.50 Å, and one S atom has moved 1.0 Å away from it. At a charge of +2, it has 2 S at 2.09 Å, and 2 S atoms have moved 0.9 Å off their sites."], "on_the_method": {"known_error": "This sort of defect wasn't checked systematically, but donors' levels deeper than 0.1 eV were 0.3 eV from measured ones on average, and anion vacancies' 0.5 eV."}}, "run_times": {"this_property": ["Our DFT code, r²SCAN single point, 2 runs (12 atoms): 9 s (36 k-points) and 24 s (128 k-points) on 4 vCPUs (AMD EPYC).", "Our DFT code, r²SCAN single point with band energies, 2 runs (12 atoms, 36 k-points): 11 s (bands at 4 k-points) and 29 s (bands at 55 k-points) on 4 vCPUs (AMD EPYC).", "Our DFT code, HSE06 single point (12 atoms, 64 k-points): 2.5 min on 16 vCPUs (Intel Xeon).", "Our DFT code, r²SCAN single point with band energies (12 atoms, 64 k-points, bands at 4 k-points): 25 s on 4 vCPUs (Intel Xeon).", "Our DFT code, r²SCAN DFPT Γ-point phonons, permittivity and Born charges with their ground state (12 atoms, 96 k-points, 336-point k-mesh for the density and further k-points of its own for the field's response): 4.8 min on 16 vCPUs (Intel Xeon).", "pydefect, finite-size charge corrections, 17 runs: 2 s each on 4 vCPUs, summing to 34 s.", "Its runs, timed or not, include those on the perfect crystal, and the semilocal search for the defect's structures."]}}